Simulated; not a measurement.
{"formula": "Sr3PtP2", "space_group": "Pnma", "property": "electric field gradients and quadrupole couplings", "method": {"name": "r²SCAN+rVV10", "program": "dft", "known_error": "In our tests on 74 crystals, 83 quadrupole couplings of various elements lay typically 10% from the measured ones, and within 25% four times in five, though small ones can be far off."}, "notes": ["The gradients are for atoms at rest. Vzz is the tensor's principal value of largest size. A coupling is the size of eQVzz/h, for the isotope's tabulated quadrupole moment Q (Stone, IAEA, INDC(NDS)-0833, 2021). A site's number counts its element's sites in the structure's order.", "Spin–orbit coupling is left out, which can move the gradients at and beside Pt. In our tests it moved some heavy elements' by next to nothing, and Bi's in Bi₂Se₃ by over half."], "caution": "Some of these results are doubtful; see the notes after them.", "structure": {"cell": {"a": 11.854, "b": 4.376, "c": 12.034}, "sites": [["Sr", "4c", 0.0583, 0.25, 0.1196], ["Sr", "4c", 0.2083, 0.25, 0.8056], ["Sr", "4c", 0.3785, 0.25, 0.0505], ["Pt", "4c", 0.1203, 0.25, 0.3592], ["P", "4c", 0.3047, 0.25, 0.4848], ["P", "4c", 0.4718, 0.25, 0.813]], "relaxed_in": "r²SCAN+rVV10", "starting_structure": "a guess, made by putting other elements into a known structure and scaling its cell"}, "values": {"sites": {"Sr1": {"Vzz_1e21_V_per_m2": -4.32, "asymmetry": 0.92, "Vzz_axis": "at 28° to its shortest bond (to Pt)", "isotope": "87Sr", "quadrupole_coupling_size_MHz": 31.8, "highest_NQR_line_MHz": 4.92}, "Sr2": {"Vzz_1e21_V_per_m2": -6.96, "asymmetry": 0.65, "Vzz_axis": "towards a neighbouring P", "isotope": "87Sr", "quadrupole_coupling_size_MHz": 51.3, "highest_NQR_line_MHz": 8.25}, "Sr3": {"Vzz_1e21_V_per_m2": 7.88, "asymmetry": 0.21, "Vzz_axis": "at 15° to its shortest bond (to P)", "isotope": "87Sr", "quadrupole_coupling_size_MHz": 58.1, "highest_NQR_line_MHz": 9.65}, "Pt": {"Vzz_1e21_V_per_m2": null}, "P1": {"Vzz_1e21_V_per_m2": -4.22, "asymmetry": 0.84}, "P2": {"Vzz_1e21_V_per_m2": 4.6, "asymmetry": 0.49}}}, "ground_state": {"method": "r²SCAN+rVV10", "program": "dft", "energy_above_hull_meV_per_atom": 65, "magnetic_order": "none"}, "notes_on_the_results": {"notes": ["In 10²¹ V/m², Vzz comes out as +61.7 (asymmetry 0.35) at Pt. That isn't given as a value, since it's what is left of large parts that cancel, on which our codes have disagreed.", "Where the asymmetry is near 1, Vzz's sign and axis say little.", "The remaining notes are on the crystal's structure and ground state.", "In r²SCAN+rVV10, a gap as narrow as this crystal's is often half the real one, or less."]}, "run_times": {"this_property": ["r²SCAN+rVV10 single point with electric field gradients (24 atoms, 84 k-points): 10 s on 16 vCPUs (AMD EPYC)."]}}